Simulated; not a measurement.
{"property": "how strain changes a hop's barrier", "host": "wurtzite BeO", "formula": "BeO", "defect": "an interstitial Cr", "symbol": "Cr_i", "method": "Plane-wave PAW DFT, in a supercell of 224 sites with one k-point away from Γ, Gaussian smearing of 0.01 eV and no symmetry, at 0 K and without vibrations, dispersion or spin–orbit coupling. The starts are the lowest form and the highest saddle of the lowest path for long-range travel that a search with elastic bands had found in r²SCAN, without strain and with an older build. r²SCAN relaxed the atoms to 0.005 eV/Å without strain, and to 0.01 at each strain of the series. The saddle, to twice those forces, came from a minimum-mode search that tested its curvature and order once but not its ends, and was mostly followed by relaxations across that mode and our own Newton steps along it. HSE06 and PBEsol each moved the atoms again, without strain. Each method has its own lattice and elastic constants, and its cutoff's middle is 570 eV in r²SCAN, 510 eV in HSE06 and 510 eV in PBEsol. Each relaxed cell was searched for lower electronic states, with an open shell's net spin held. A strained one starts from the unstrained structure and magnetic order, so another form may come lower under strain. Dipoles come from the stress less the perfect supercell's, averaged over the defect's own symmetry. Charged formation energies have Kumagai and Oba's correction, with r²SCAN's static permittivity and its slope in the strain. Their dipoles take the band edge's own slope, in place of the program's estimated offset. A barrier is a plain difference of energies.", "known_error": "This kind missed its check against measurements. The main methods missed five measured migration volumes, all small, by 93% of their mean size on average. Only one was in a host with a gap, germanium, where r²SCAN has the right sign but over twice the size. No saddle's anisotropy was checked. A migration volume can depend on the supercell's size, mostly in oxides and Ge. In r²SCAN a larger supercell changed 13 of 77 migration volumes by over 10% and 0.5 Å³, with a median of 19% among those. Ten of them were among the 32 in oxides, and two among the five in Ge.", "definitions": "Strain and stress are positive in tension. The conventional cell's a lies along x and its b in the plane of x and y, and tensors are listed as xx, yy, zz, yz, xz and xy. The elastic dipole is minus the formation energy's slope in the strain, with the atoms' chemical potentials fixed. The relaxation volume is that energy's slope in the pressure, where 1 Å³ is 6.24 meV/GPa. It's the crystal's change of volume at a fixed number of sites. An atom's listed neighbours are only its nearest, and may leave out bonds that are over about a tenth longer. A charged defect's values depend on where its electrons go, and have the Fermi level tied to the valence band's top unless they name the conduction band. Where a strain splits either edge, dipoles and slopes take its mean. The barrier is the saddle's energy over the lowest form's, which needn't lie beside it, and leaves out the defect's formation. The migration dipole is the saddle's less the mean over the lowest form's orientations, and a positive migration volume means that pressure raises the barrier. Under biaxial strain the crystal is a film on the named plane with a free face, and under uniaxial stress a bar along the named direction with free sides, both by linear elasticity. Slopes are for the printed orientation under each equivalent plane or direction. The series takes at each sign the one that lowers the energy most, as if the defect could turn, and does so for the form and the saddle separately, so it gives the easiest copy of this hop, which needn't be enough for long-range travel. The barrier's slopes hold only while a strain splits the lowest form's orientations by less than kT.", "notes": ["Another form lay within 0.15 eV of the lowest, and could fall below it under strain.", "This charge needn't be the stable one at a given Fermi level.", "Without strain, one such path runs only within one plane, or any equivalent one, and the search found none as low that spreads further.", "All the methods share a supercell and k-point that needn't have the host's symmetry. Where an unpaired electron has nearly equal orbitals to choose from, that can pick one or turn the dipole."], "host_crystal": {"space_group": "P6_3mc", "a_b_c_Å": {"r²SCAN": [2.691, 2.691, 4.371], "HSE06": [2.684, 2.684, 4.357], "PBEsol": [2.692, 2.692, 4.371]}, "volume_per_atom_Å3": {"r²SCAN": 6.85, "HSE06": 6.8, "PBEsol": 6.86}, "bulk_modulus_GPa": {"r²SCAN": 225, "HSE06": 228, "PBEsol": 217}, "elastic_constants_in_r²SCAN_GPa": {"C11": 462, "C12": 125, "C13": 87, "C33": 501, "C44": 149, "C66": 168}, "band_gap_eV": {"r²SCAN": 8.56, "HSE06": 9.65, "PBEsol": 7.52}, "gap_under_pressure_meV_per_GPa": {"r²SCAN": 49.3, "HSE06": 50.0, "PBEsol": 48.1}}, "lowest_form": {"charge": 3, "net_spin_μB": 3, "structure_in_r²SCAN": {"point_group_within_0.04_Å": "3m", "in_words": "One Cr lies between the sites, with 6 O at 1.88 to 2.01 Å and 6 Be at 2.33 to 2.37 Å. One Be lies between the sites, with 4 O at 1.52 to 1.72 Å. A second has the same distances. A site of Be, which in the perfect crystal has 4 neighbours at a mean 1.65 Å, is empty, with 4 O at 1.66 to 1.82 Å from its middle. A second has the same distances. A second has the same distances. In all, the count of empty sites is 3, and that of guests and atoms off their own sites 4. The largest moments, in μB, are 2.54 on Cr.", "nearest_atoms_Å": ["Be 0.00 1.70 -0.62", "Be -1.47 -0.85 -0.62", "Be 1.47 -0.85 -0.62", "Cr 0.00 0.00 0.97", "O 2.76 -1.59 -0.34", "O -2.76 -1.59 -0.33", "O 0.00 3.18 -0.33", "O 1.32 0.77 -0.33", "O -1.32 0.77 -0.33", "O 0.00 -1.53 -0.33", "O 1.38 -0.79 -2.34", "O -1.38 -0.79 -2.34", "O 0.00 1.49 2.12", "O -1.29 -0.75 2.12", "O 1.29 -0.75 2.12", "Be 1.42 0.82 2.68", "Be 0.00 -1.65 2.67", "Be -1.42 0.82 2.68"]}, "Bader_charges_and_volumes_in_r²SCAN": "Cr +1.76 e and 7.0 Å³; Be +1.75 e and 1.3 Å³; Be +1.75 e and 1.3 Å³; the perfect host's Be +1.76 e and 1.4 Å³; the perfect host's O -1.76 e and 12.3 Å³", "elastic_dipole_eV": {"r²SCAN": [17.7, 17.7, 44.8, 0.0, 0.0, 0.0], "HSE06": [17.9, 17.9, 44.7, 0.0, 0.0, 0.0], "PBEsol": [17.2, 17.2, 42.2, 0.0, 0.0, 0.0]}, "relaxation_volume_Å3": {"r²SCAN": 19.1, "HSE06": 18.9, "PBEsol": 18.8}, "relaxation_volume_with_the_Fermi_level_at_the_conduction_band_Å3": {"r²SCAN": 42.8, "HSE06": 42.9, "PBEsol": 41.9}}, "saddle": {"charge": 3, "net_spin_μB": 3, "structure_in_r²SCAN": {"point_group_within_0.04_Å": "1", "in_words": "One Cr lies between the sites, with 3 O at 1.74 to 1.94 Å, 1 O at 2.21 Å and 5 Be at 2.30 to 2.44 Å. One Be lies between the sites, with 4 O at 1.54 to 1.72 Å. One Be lies between the sites, with 3 O at 1.47 to 1.64 Å and 1 Be at 2.05 Å. A site of Be, which in the perfect crystal has 4 neighbours at a mean 1.65 Å, is empty, with 4 O at 1.60 to 1.86 Å from its middle. A site of Be, which in the perfect crystal has 4 neighbours at a mean 1.65 Å, is empty, with 1 O at 1.51 Å, 2 O at 1.76 to 1.86 Å and 1 O at 2.05 Å from its middle. The host's other largest moves are O by 0.40 Å and Be by 0.30 Å. The largest moments, in μB, are 2.62 on Cr.", "nearest_atoms_Å": ["Cr -0.19 1.35 1.70", "Be -0.16 -1.03 -1.84", "Be 0.58 0.00 -0.10", "O -0.09 -0.86 0.88", "O -1.51 -1.74 -1.58", "O 1.25 -1.68 -1.53", "O -0.07 0.59 -1.46", "O 1.31 1.35 0.48", "O -0.11 -0.94 -3.56", "O -0.13 0.57 3.26", "O -1.62 1.50 0.57", "Be 1.39 1.54 -1.19", "O -1.40 2.83 2.80", "Be -1.58 3.09 1.12", "Be 1.30 3.11 1.15", "Be -1.59 1.36 3.61", "Be 1.35 1.36 3.59"]}, "Bader_charges_and_volumes_in_r²SCAN": "Cr +1.73 e and 7.7 Å³; Be +1.75 e and 1.3 Å³; Be +1.75 e and 1.4 Å³", "elastic_dipole_eV": {"r²SCAN": [19.4, 13.3, 44.6, -6.1, -1.1, 0.3], "HSE06": [19.5, 13.7, 43.7, -6.1, -1.0, 0.3], "PBEsol": [17.9, 13.2, 43.0, -5.7, -1.0, 0.4]}, "relaxation_volume_Å3": {"r²SCAN": 18.4, "HSE06": 18.0, "PBEsol": 18.2}, "relaxation_volume_with_the_Fermi_level_at_the_conduction_band_Å3": {"r²SCAN": 42.1, "HSE06": 42.0, "PBEsol": 41.3}}, "hop": {"largest_moves_between_its_ends": "Be by (1.1, -1.3, -0.5) Å, Cr by (-0.1, -1.4, -0.8) Å and Be by (-0.1, 0.3, -0.8) Å", "barrier_eV": {"r²SCAN": 2.13, "HSE06": 2.11, "PBEsol": 1.86}, "migration_dipole_eV": {"r²SCAN": [1.7, -4.3, 0.0, -6.1, -1.1, 0.3], "HSE06": [1.7, -4.2, -0.9, -6.1, -1.0, 0.3], "PBEsol": [0.9, -3.8, 0.8, -5.7, -1.0, 0.4]}, "migration_volume_Å3": {"r²SCAN": -0.6, "HSE06": -0.8, "PBEsol": -0.5}, "slopes_of_the_barrier": {"meV_per_%_of_biaxial_strain": {"(0 0 1)": {"r²SCAN": 26, "HSE06": 22, "PBEsol": 33}}, "meV_per_%_of_strain_under_uniaxial_stress": {"[1 0 0]": {"r²SCAN": -28, "HSE06": -28, "PBEsol": -17}, "[1 1 0]": {"r²SCAN": 25, "HSE06": 23, "PBEsol": 23}, "[0 1 0]": {"r²SCAN": 32, "HSE06": 29, "PBEsol": 32}}}, "classical_rates_with_an_assumed_prefactor_of_1e13_per_s": {"at_400_°C": {"log10_of_hops_per_s": {"r²SCAN": -3.0, "HSE06": -2.8, "PBEsol": -1.0}, "factor_at_1_GPa_of_pressure": {"r²SCAN": 1.1, "HSE06": 1.1, "PBEsol": 1.1}, "range_of_the_methods_in_decades": 2.0}}}, "agreement_of_the_methods": "Each of the defect's volumes and slopes has 3 methods. Of the 9 that aren't close to zero, they agree on every sign, and their range is a median 8% of the largest size.", "series_in_r²SCAN": {"hydrostatic_pressure": {"volume_change_%": [-1.5, 0.0, 1.5], "pressure_GPa": [3.47, 0.0, -3.27], "lowest_form": {"mean_distance_from_Cr_to_its_6_nearest_O_Å": [1.937, 1.945, 1.952]}, "saddle": {"mean_distance_from_Cr_to_its_3_nearest_O_Å": [1.83, 1.835, 1.839]}, "barrier_eV": [2.116, 2.131, 2.142]}, "biaxial_strain_on_(0 0 1)": {"strain_%": [-2.0, -1.0, 0.0, 1.0, 2.0], "stress_GPa": [-12.19, -5.82, 0.0, 5.32, 10.16], "volume_change_per_unit_strain": 1.65, "lowest_form": {"mean_distance_from_Cr_to_its_6_nearest_O_Å": [1.934, 1.939, 1.945, 1.95, 1.955]}, "saddle": {"mean_distance_from_Cr_to_its_3_nearest_O_Å": [1.834, 1.834, 1.835, 1.835, 1.833]}, "barrier_eV": [2.053, 2.099, 2.131, 2.15, 2.151]}, "uniaxial_stress_along_[1 0 0]_unless_another_is_named": {"strain_%": [-1.0, 0.0, 1.0], "stress_GPa": [-4.33, 0.0, 4.08], "volume_change_per_unit_strain": 0.62, "lowest_form": {"mean_distance_from_Cr_to_its_6_nearest_O_Å": [1.943, 1.945, 1.946]}, "saddle": {"direction": ["[0 1 0]", null, "[1 0 0]"], "mean_distance_from_Cr_to_its_3_nearest_O_Å": [1.837, 1.835, 1.84]}, "barrier_eV": [2.095, 2.131, 2.1]}}, "run_times": ["r²SCAN relaxation and search for lower states of the perfect supercell, in the DFT code (224 atoms): 176 s on 8 vCPUs (AMD EPYC).", "r²SCAN relaxation and search for lower states, in the DFT code (225 atoms): 271 s on 8 vCPUs (AMD EPYC 9755).", "r²SCAN relaxations and searches for lower states under strain of the perfect supercell, in the DFT code, 4 runs (224 atoms): 192 to 613 s each on 8 vCPUs (AMD EPYC).", "r²SCAN relaxations and searches for lower states under strain, in the DFT code (225 atoms): 1,570 s on 8 vCPUs (AMD EPYC 9755).", "r²SCAN saddle search and search for lower states, in the DFT code (225 atoms): 1,915 s on 8 vCPUs (AMD EPYC 9755).", "r²SCAN saddle searches and searches for lower states under strain, in the DFT code (225 atoms): 3,430 s on 8 vCPUs (AMD EPYC 9755).", "HSE06 relaxation and search for lower states of the perfect supercell, in the DFT code (224 atoms): 24 s on one H200.", "HSE06 relaxation and search for lower states, in the DFT code (225 atoms): 27 s on one H100.", "HSE06 saddle search and search for lower states, in the DFT code (225 atoms): 49 s on one H100.", "PBEsol relaxation and search for lower states of the perfect supercell, in the DFT code (224 atoms): 72 s on 8 vCPUs (AMD EPYC).", "PBEsol relaxation and search for lower states, in the DFT code (225 atoms): 159 s on 8 vCPUs (AMD EPYC 9755).", "PBEsol saddle search and search for lower states, in the DFT code (225 atoms): 881 s on 8 vCPUs (AMD EPYC 9755)."]}